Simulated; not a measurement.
{"formula": "K4Pu3SbTe8", "space_group": "R-3m", "property": "electric field gradients and quadrupole couplings", "method": {"name": "r²SCAN+rVV10", "program": "dft", "known_error": "In our tests on 74 crystals, none a known magnet or with a U, 83 quadrupole couplings lay typically 10% from the measured ones, but small ones can be far off, and in four salts with nearly degenerate d orbitals Fe's Mössbauer splittings were mostly 1.6 to 3 times too large."}, "notes": ["The gradients are for atoms at rest. Vzz is the tensor's principal value of largest size. A coupling is the size of eQVzz/h, for the isotope's tabulated quadrupole moment Q (Stone, IAEA, INDC(NDS)-0833, 2021). A site's number counts its element's sites in the structure's order.", "Spin–orbit coupling is left out, which can move the gradients at and beside Pu, Sb and Te. In our tests it moved some heavy elements' by next to nothing, and Bi's in Bi₂Se₃ by over half.", "The gradients are those of the magnetic state, whose order, uneven filling of the orbitals or slight distortion can give a site a gradient or an asymmetry that the structure's symmetry forbids. Where it makes a site's atoms differ, the largest is given. An NQR line leaves out the hyperfine field of that order, which would split it.", "The remaining notes are on the crystal's structure and ground state.", "A partly filled 5f shell has several states in r²SCAN, and a calculation can end in one that is up to 0.1 eV per atom above the lowest, with another gap and another ranking of the magnetic orders.", "With moments on an open 5f shell, the gap in r²SCAN+rVV10 was typically one to two thirds of HSE06's in our tests, both without spin–orbit coupling, which may narrow them.", "With spin–orbit coupling a gap in r²SCAN+rVV10 is usually too narrow, so it needn't be nearer the real one than the gap without.", "r²SCAN+rVV10 can choose the wrong magnetic order, or give one to a crystal that really has none."], "caution": "The crystal's structure or ground state is in some doubt; see the notes after the results.", "values": {"sites": {"K1": {"Vzz_1e21_V_per_m2": -0.68, "asymmetry": 0.0, "isotope": "39K", "quadrupole_coupling_size_MHz": 0.995, "highest_NQR_line_MHz": 0.498}, "K2": {"Vzz_1e21_V_per_m2": -0.84, "asymmetry": 0.22, "isotope": "39K", "quadrupole_coupling_size_MHz": 1.22, "highest_NQR_line_MHz": 0.615}, "Pu": {"Vzz_1e21_V_per_m2": null}, "Sb": {"Vzz_1e21_V_per_m2": -4.08, "asymmetry": 0.0, "Vzz_axis": "along c", "isotope": "121Sb", "quadrupole_coupling_size_MHz": 53.5, "highest_NQR_line_MHz": 16.1}, "Te1": {"Vzz_1e21_V_per_m2": 1.27, "asymmetry": 0.0}, "Te2": {"Vzz_1e21_V_per_m2": 24.8, "asymmetry": 0.02}}}, "structure": {"cell": {"a": 9.124, "c": 24.129}, "sites": [["K", "3a", 0, 0, 0], ["K", "9e", 0.5, 0, 0], ["Pu", "9d", 0.5, 0, 0.5], ["Sb", "3b", 0, 0, 0.5], ["Te", "6c", 0, 0, 0.2385], ["Te", "18h", 0.1643, 0.8357, 0.5705]], "relaxed_in": "r²SCAN+rVV10", "starting_structure": "a calculated one from the Alexandria database"}, "ground_state": {"method": "r²SCAN+rVV10", "program": "dft", "energy_above_hull_meV_per_atom": 0, "magnetic_order": "ferromagnetic", "kind_of_order_is_decided_in_this_method": false}, "notes_on_the_results": {"notes": ["In 10²¹ V/m², Vzz comes out as +5.08 (asymmetry 0.02) at Pu. That isn't given as a value, since the f shell may be partly filled, and this calculation can't be relied on for which of its orbitals are filled.", "By Löwdin's projections, Sb's p orbital along the axis of Vzz holds 0.88 electrons, and the two across it 0.82 each on average. These counts move charge from anions to cations, so they compare only between sites with like neighbours, and to about 0.03 electron. In our tests an imbalance of under 0.2 electron followed the gradient poorly.", "The remaining notes are on the crystal's structure and ground state.", "The ground state's moments on plutonium are the spins alone, without the orbital moments that spin–orbit coupling brings. The real moments on plutonium, and their order, may be quite different, or they may vanish.", "The magnetic order is undecided, since the lowest states are too close to rank with confidence."]}, "run_times": {"this_property": ["r²SCAN+rVV10 single point with electric field gradients (16 atoms, 4×4×4 k-mesh, spin-polarised): 1.7 min on 16 vCPUs (Intel Xeon).", "r²SCAN+rVV10 single point (16 atoms, 4×4×4 k-mesh, spin-polarised): 90 s on 16 vCPUs (Intel Xeon).", "Together these used 51 vCPU-minutes."]}}